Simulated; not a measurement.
{"formula": "K2Sn2S3", "space_group": "I2_13", "property": "electric field gradients and quadrupole couplings", "method": {"name": "r²SCAN+rVV10", "program": "dft", "known_error": "In our tests on 74 crystals, 83 quadrupole couplings of various elements lay typically 10% from the measured ones, and within 25% four times in five, though small ones can be far off."}, "notes": ["The gradients are for atoms at rest. Vzz is the tensor's principal value of largest size. A coupling is the size of eQVzz/h, for the isotope's tabulated quadrupole moment Q (Stone, IAEA, INDC(NDS)-0833, 2021).", "Spin–orbit coupling is left out, which can move the gradients at and beside Sn. In our tests it moved some heavy elements' by next to nothing, and Bi's in Bi₂Se₃ by over half.", "The remaining notes are on the crystal's structure and ground state.", "The gap in r²SCAN+rVV10 is typically 20 to 30% too narrow, by our tests.", "With spin–orbit coupling a gap in r²SCAN+rVV10 is usually too narrow, so it needn't be nearer the real one than the gap without."], "values": {"sites": {"K": {"Vzz_1e21_V_per_m2": 0.89, "asymmetry": 0.0, "Vzz_axis": "along ⟨111⟩", "isotope": "39K", "quadrupole_coupling_size_MHz": 1.3, "highest_NQR_line_MHz": 0.649}, "Sn": {"Vzz_1e21_V_per_m2": -11.7, "asymmetry": 0.0}, "S": {"Vzz_1e21_V_per_m2": 13.0, "asymmetry": 0.19, "isotope": "33S", "quadrupole_coupling_size_MHz": 21.9, "highest_NQR_line_MHz": 11.0}}}, "structure": {"cell": {"a": 9.565}, "sites": [["K", "8a", 0.0366, 0.0366, 0.0366], ["Sn", "8a", 0.2628, 0.2628, 0.2628], ["S", "12b", 0.3142, 0, 0.25]], "relaxed_in": "r²SCAN+rVV10", "starting_structure": "a calculated one, made by putting other elements into a structure from the Materials Project or the Crystallography Open Database and relaxing it with the learned potential PET-OMat"}, "ground_state": {"method": "r²SCAN+rVV10", "program": "dft", "energy_above_hull_meV_per_atom": 46, "magnetic_order": "none"}, "notes_on_the_results": {"notes": ["Among the atoms of K, Vzz lies along 4 different directions."]}, "run_times": {"this_property": ["r²SCAN+rVV10 single point with electric field gradients (14 atoms, 5×5×5 k-mesh): 22 s on 4 vCPUs (Intel Xeon)."]}}